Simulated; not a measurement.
{"formula": "RhRuF6", "space_group": "R-3", "property": "electronic permittivity and Born charges", "method": {"name": "HSE06 perturbation theory, with the ions held, on the structure from r²SCAN, in its magnetic order and averaged over that order's domains", "program": "dft", "known_error": "In our tests of HSE06 on 15 magnetic insulators, beside four in which it gave no value or didn't finish, the electronic permittivity was typically 6% from the measured one, and no crystal's mean error was much over 10%, except in two compounds of Eu, whose values were 20 and 51% too high, but no tested crystal had a moment on a 4d or 5d metal."}, "notes": ["The indices and the reflectance, at normal incidence, hold well below the gap and above the vibrations, and the polarisability is by Clausius and Mossotti's relation. A single permittivity is a mean over directions, and the single index and the reflectance follow from the mean electronic permittivity. The principal indices are listed lowest first, and the birefringence is their spread.", "Tensors have x along a and y in the plane of a and b, and a Born tensor is that of the atom at its site's listed position, with a row for each direction of the field.", "The structure's stability wasn't tested in HSE06.", "The remaining notes are on the crystal's structure and ground state.", "r²SCAN can choose the wrong magnetic order, or give one to a crystal that really has none."], "caution": "Some of these results are doubtful; see the notes after them.", "values": {"electronic_permittivity": 3.91, "refractive_index": 1.98, "principal_refractive_indices": [1.949, 1.949, 2.035], "birefringence": 0.085, "reflectance_below_the_gap": 0.108, "electronic_polarisability_Å3_per_formula_unit": 11.3, "electronic_permittivity_tensor": [[3.8, 0, 0], [0, 3.8, 0], [0, 0, 4.14]], "born_charges_e": [{"site": "Rh", "mean": 3.33, "tensor": [[3.2, -0.49, 0], [0.49, 3.2, 0], [0, 0, 3.6]]}, {"site": "Ru", "mean": 3.06, "tensor": [[2.84, 0.83, 0], [-0.83, 2.84, 0], [0, 0, 3.48]]}, {"site": "F", "mean": -1.06, "tensor": [[-1.24, -0.61, 0.9], [-0.5, -0.77, 0.51], [0.82, 0.57, -1.18]]}]}, "structure": {"cell": {"a": 4.935, "c": 13.653}, "sites": [["Rh", "3a", 0, 0, 0], ["Ru", "3b", 0, 0, 0.5], ["F", "18f", 0.0048, 0.3414, 0.2508]], "relaxed_in": "r²SCAN", "starting_structure": "a calculated one from the Open Quantum Materials Database"}, "ground_state": {"method": "r²SCAN", "program": "dft", "energy_above_hull_meV_per_atom": 0, "magnetic_order": "antiferromagnetic", "kind_of_order_is_decided_in_this_method": false}, "notes_on_the_results": {"notes": ["Where the gap without exact exchange is narrow or closed, as it is here, HSE06's electronic permittivity can be far off.", "The remaining notes are on the crystal's structure and ground state.", "The magnetic order is undecided, since the lowest states are too close to rank with confidence.", "Without a U, the gap in r²SCAN of a compound with moments on an open d shell can be several times too narrow.", "The ground state leaves out spin–orbit coupling, which is strong on Ru, and can change or remove the moments, and with them the order and any gap."]}, "run_times": {"this_property": ["HSE06 single point (16 atoms, 48 k-points, spin-polarised): 22 s on 16 vCPUs (AMD EPYC).", "HSE06 DFPT permittivity and Born charges with their ground state (16 atoms, 48 k-points, further k-points of its own for the field's response, spin-polarised): 5.0 min on 32 vCPUs (Intel Xeon).", "Together these used 2.7 vCPU-hours."]}}